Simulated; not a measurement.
{"title": "COF₂ breaking its C–F bond, on bare monoclinic HfO₂(001)", "sort": "an etchant's dissociation", "process": "chemical etching, by neutral molecules or atoms in a vacuum, with no ions, light or solvent", "equation": "the surface + COF₂(g) → COF (on 1 Hf and 1 O) + F (on 2 Hf), with the surface's Hf86–O89 formed, and Hf88–O89 parted", "notation": "A star marks an atom that is bound to the rest of the solid, a dot a dangling bond, and (g) one molecule or atom in the gas.", "surface": "bare monoclinic HfO₂(001).", "molecules": ["COF₂, carbonyl fluoride"], "series": [{"series": "A molecule breaks one of its bonds on a bare surface (the surface: bare monoclinic HfO₂(001))", "what_changes": "the etchant", "here": "COF₂"}, {"series": "A molecule breaks one of its bonds on a bare surface (the etchant: COF₂)", "what_changes": "the surface and its site", "here": "bare monoclinic HfO₂(001)"}], "method": {"slab": "The slab was cut from the bulk crystal, with 4 trilayers, of which the lowest is held. Its back is bare and relaxed. For this record DFT relaxed all but the 24 held atoms of the slab's 96 (Hf₃₂O₆₄), in a periodic cell of 10.18 by 10.37 Å at 90° (1.06 nm²) that is 25 Å high.", "dft": "Plane-wave PAW DFT, with a cutoff of 570 eV (around which the plane waves fade out), the Γ point alone, Gaussian smearing of 0.01 eV and a dipole correction. Each gas is one molecule in a box, at the same cutoff. Structures were converged on r²SCAN+rVV10's own forces, to 0.03 eV/Å unless a doubt says otherwise, by our optimiser, in which a learned potential only chooses the next point. Each energy is then a single point with a search for lower electronic states, magnetic ones included. The values in HSE06-D3(BJ), rev-vdW-DF2, RPBE and ωB97M-V are such single points on r²SCAN+rVV10's structures, and not those methods' own minima or saddles. RPBE has no dispersion term, so can put a state that dispersion binds, as it does a large adsorbed molecule, far too high.", "search": "Paths were searched with the potential PET-MAD (PET-MAD-S 1.6, learned from r²SCAN without spin), with D3(BJ) added. From 9 choices of reacting atoms it relaxed 112 poses with the bonds half made, tried to climb from 19 of them to saddles, and drove the bonds from 10 other starts, and found 11 paths, repeats included. 4 of the lowest paths were then tried in DFT. The record gives one that runs downhill from the gas if there is one, and otherwise the lowest, preferring those without side reactions. A lower path, or another reaction altogether, may exist. Any barrier between the gas and the path's start wasn't searched for in DFT. Beside those counts, a second search from 40 new starts, with another learned potential, offered DFT two further paths. The path that is given came from it. The lowest product was sought from poses of the whole gas, and then by 660 relaxations in another learned potential, with the fragments set down at random sites or as in like cases' products. DFT relaxed 6 of the forms that those searches gave. The times that are listed leave out those searches' runs on the potentials.", "zero_point_terms": "They are harmonic, from the vibrations of 12 atoms at and around the reacting bonds, with all the others held.", "warnings": "The optimiser's points go through the program's interface for dynamics, which can warn of a trajectory's energy whenever the search jumps to an unrelated structure. A real change of electronic state at a given structure shows against its single point, and is then listed as a doubt."}, "known_errors": ["This sort of step hasn't been checked against measurements. Where 17 saddles from the same search were set against experiments, mostly for small molecules on silicon and metals, r²SCAN+rVV10's energy from the gas was off by 0.38 eV on average (70% of their mean size), and too low in 16.", "In a random 44 steps with a whole barrier, a harder search from another seed moved that by a mean 0.04 eV (3%), and lowered no highest saddle by over 0.05 eV, but in two it found only a barrier 0.3 or 0.5 eV (5 or 48%) higher. Of eight with a partial or stray path, it lowered one by 1.05 eV (75% of those barriers' mean). Of 11 with no barrier, it gave a saddle in one. ", "Energies are electronic ones, extrapolated to no smearing, with no zero-point, thermal or entropy terms and no spin–orbit coupling. They hold for this slab and coverage, and the slab's size wasn't varied for this case."], "doubts": ["Some of these results are doubtful; see the notes after them."], "reacting_bonds": {"mechanism_searched": "One C–F bond parts. The halves were drawn towards open atoms of the surface, but are free to end anywhere, or to part further.", "site_and_mechanism": "with F drawn to Hf and C to O", "bonds_to_break": ["F99–C97"], "pairs_that_the_search_drew_together": ["Hf81–F99", "O89–C97"]}, "outcome": "No barrier was found along this path. DFT followed it downhill to the reacted state. It starts 0.18 eV below the reactants apart, with the gas's nearest atom 3.3 Å from one of the surface's. The gas can also stay whole, as the adsorbed complex, and the barrier from that is unknown. The lowest product found with no other bond of the gas parted is COF (on 2 Hf and 2 O) + F (on 2 Hf).", "values": [{"quantity": "barrier from the path's start to its end, for a later part of the step", "definition": "No saddle was found, in r²SCAN+rVV10. The other methods didn't test that.", "eV": {"r²SCAN+rVV10": 0.0}}, {"quantity": "adsorption energy", "definition": "The energy of the adsorbed complex less that of the reactants apart. It's negative where the gas binds, before it reacts. Only places near the reacting sites were searched.", "eV": {"r²SCAN+rVV10": -0.93, "HSE06-D3(BJ)": -0.77, "rev-vdW-DF2": -0.68, "RPBE": -0.01, "ωB97M-V": -0.92}, "agreement": "The slab's 4 methods with dispersion agree on the sign, and span 0.25 eV, or 27% of r²SCAN+rVV10's value.", "zero_point_term_to_add_eV": {"r²SCAN+rVV10": 0.05}}, {"quantity": "reaction energy", "definition": "The energy of the path's end less that of the reactants apart. It's negative where the step releases energy. The product is the minimum in which this path ends, and may not be the lowest.", "eV": {"r²SCAN+rVV10": -3.68, "HSE06-D3(BJ)": -3.52, "rev-vdW-DF2": -3.16, "RPBE": -2.2, "ωB97M-V": -3.7}, "agreement": "The slab's 4 methods with dispersion agree on the sign, and span 0.54 eV, or 15% of r²SCAN+rVV10's value. RPBE, without dispersion, has the same sign as r²SCAN+rVV10.", "zero_point_term_to_add_eV": {"r²SCAN+rVV10": 0.07}}, {"quantity": "reaction energy to the lowest product found", "definition": "The energy of the same bond's splitting, to the lowest product of a separate search over sites and conformers, which a learned potential proposed and DFT relaxed. No path to that product was calculated. This case's series take this value. In it C97 is bonded to O89, F100, O94, O98 and Hf86; F99 is bonded to Hf82 and Hf85. The lowest product also has Hf81–O89 parted, which its energy includes.", "eV": {"r²SCAN+rVV10": -4.61, "HSE06-D3(BJ)": -4.57, "rev-vdW-DF2": -3.98, "RPBE": -2.78, "ωB97M-V": -4.68}, "agreement": "The slab's 4 methods with dispersion agree on the sign, and span 0.70 eV, or 15% of r²SCAN+rVV10's value. RPBE, without dispersion, has the same sign as r²SCAN+rVV10."}], "states": {"about": "All of these are r²SCAN+rVV10's, unless a key names another method. An atom's number is its place in the cell, and a bonded neighbour is any atom within about 1.3 times the sum of the covalent radii, which at a saddle can be a mere contact. Energies count from the surface before the step, with any arriving gas far away. Stiff vibrations are the harmonic ones above 1300 cm⁻¹, of the atoms around the reacting bonds alone. A slab's gap and edges are those of the whole thin slab at its k-points, surface states and underside included, so they aren't the material's own. Where a molecule has no bound empty level, its LUMO is a state of its box. The dipole is the whole cell's, and is positive where its positive end is on top.", "in_order": [{"state": "the surface before the step", "is": "a minimum", "bonded_neighbours_Å": {"Hf81": "O89 1.99, O79 2.01, O93 2.05, O73 2.11, O65 2.19, O69 2.52", "O89": "Hf81 1.99, Hf88 2.08"}, "bader_charges_e": {"Hf81": 2.67, "O89": -1.32}, "gap_eV": {"r²SCAN+rVV10": 4.24, "HSE06-D3(BJ)": 5.33}, "band_edges_from_the_vacuum_eV": {"r²SCAN+rVV10": {"highest_filled": -7.39, "lowest_empty": -3.15}, "HSE06-D3(BJ)": {"highest_filled": -8.09, "lowest_empty": -2.75}}, "dipole_e_Å": 0.0}, {"state": "the arriving gas", "is": "a molecule of COF₂", "lengths_Å": {"F99–C97": 1.32}, "stiff_vibrations_per_cm": [1957], "bonded_neighbours_Å": {"C97": "O98 1.17, F100 1.32, F99 1.32", "F99": "C97 1.32"}, "bader_charges_e": {"C97": 2.49, "F99": -0.65}, "homo_lumo_gap_eV": {"r²SCAN+rVV10": 7.52, "HSE06-D3(BJ)": 9.08}}, {"state": "the adsorbed complex", "is": "a minimum off the path, the lowest that was found with the gas whole, which may lie at another site", "energy_eV": -0.93, "lengths_Å": {"F99–C97": 1.29, "O98–Hf85": 2.37, "O98–Hf82": 2.57}, "stiff_vibrations_per_cm": [1364, 1869], "bonded_neighbours_Å": {"Hf82": "O80 2.01, O90 2.02, O94 2.07, O74 2.12, O66 2.19, O70 2.55, O98 2.57", "Hf85": "O77 1.97, O93 2.01, O74 2.07, O92 2.10, O69 2.26, O98 2.37", "C97": "O98 1.19, F99 1.29, F100 1.29", "O98": "C97 1.19, Hf85 2.37, Hf82 2.57", "F99": "C97 1.29"}, "bader_charges_e": {"Hf82": 2.69, "Hf85": 2.69, "C97": 2.57, "O98": -1.27, "F99": -0.65, "sum over the atoms from the gas": 0.02}, "gap_eV": {"r²SCAN+rVV10": 3.68, "HSE06-D3(BJ)": 4.88}, "dipole_e_Å": 0.52, "other_bonds_since_the_reactants": "Hf82–O98 and Hf85–O98 formed"}, {"state": "the path's start", "is": "no minimum, but the point from which DFT's free relaxation began, as the potential's search placed it", "energy_eV": -0.18, "lengths_Å": {"F99–C97": 1.31, "Hf81–F99": 4.37, "O89–C97": 3.5}, "other_bonds_since_the_reactants": "Hf86–O89 formed, and Hf88–O89 parted"}, {"state": "the path's end", "is": "a minimum", "energy_eV": -3.68, "lengths_Å": {"F99–C97": 2.87, "Hf81–F99": 2.07, "O89–C97": 1.26}, "stiff_vibrations_per_cm": [1431, 1653], "bonded_neighbours_Å": {"Hf81": "O93 1.98, O79 2.07, O69 2.15, O73 2.20, O89 2.23, O65 2.29, F99 2.07", "O89": "C97 1.26, Hf81 2.23, Hf86 2.50", "C97": "O98 1.24, O89 1.26, F100 1.31", "F99": "Hf81 2.07, Hf87 2.28"}, "bader_charges_e": {"Hf81": 2.74, "O89": -1.32, "C97": 2.52, "F99": -0.78, "sum over the atoms from the gas": -0.22}, "gap_eV": {"r²SCAN+rVV10": 4.23, "HSE06-D3(BJ)": 5.32}, "dipole_e_Å": -0.09, "other_bonds_since_the_reactants": "Hf58–O79, Hf86–O89, Hf87–F99 and Hf88–O98 formed, and Hf88–O89 parted"}]}, "structures": {"about": "Positions in Å of the reacting groups and the atoms that hold them, with the vacuum along +z. The minima and saddles are r²SCAN+rVV10's. The slab is periodic in its plane, so two bonded atoms may be printed a cell apart.", "the path's start": "O65 0.87 3.67 13.10; O69 2.91 1.24 13.29; O73 3.38 3.84 13.64; O79 0.16 1.69 14.47; Hf81 1.99 2.62 14.76; Hf86 3.70 5.33 15.18; Hf87 -1.13 0.30 15.05; Hf88 -1.44 5.69 15.04; O89 2.19 4.18 15.89; O93 2.88 1.23 15.92; C97 0.74 4.08 19.08; O98 -0.03 4.59 18.36; F99 1.12 2.82 19.04; F100 1.37 4.65 20.08", "the path's end": "O65 0.77 3.61 13.21; O69 2.97 1.19 13.27; O73 3.24 3.75 13.83; O79 0.44 1.09 13.84; Hf81 1.86 2.30 14.75; Hf86 3.89 5.35 15.05; Hf87 -0.96 0.38 15.08; Hf88 -1.36 5.66 15.10; O89 2.04 4.05 16.12; O93 2.99 1.14 15.88; C97 1.18 4.62 16.84; O98 0.01 4.89 16.54; F99 0.29 2.00 16.07; F100 1.56 4.92 18.05"}, "notes_on_the_results": {"doubts": ["By the path's start O89 has already moved by over 1 Å, with Hf86–O89 formed, and Hf88–O89 parted. No saddle was located for that, and one may lie higher."]}, "run_times": ["search for the step's paths with the learned potential PET-MAD and D3(BJ) (100 atoms): 2,049 s on 16 vCPUs (AMD EPYC).", "starts for a second search with the learned potential PET-MAD and D3(BJ) (100 atoms): 553 s on 8 vCPUs (AMD EPYC).", "searches for saddles and their ends with a learned potential, and not DFT (100 atoms): 232 s on one shared H100.", "single points on a second search's paths with the learned potential PET-MAD and D3(BJ) (100 atoms): 152 s on 4 vCPUs (AMD EPYC).", "r²SCAN+rVV10 relaxation, with the learned potential PET-MAD choosing the steps, 10 runs (96 to 100 atoms): 60 to 108 s each on 16 vCPUs (AMD EPYC, AMD EPYC 9755, Intel Xeon, Intel Xeon 6975P-C).", "r²SCAN+rVV10 single point, with a search for lower electronic states, 12 runs (96 to 100 atoms): 74 to 163 s each on 16 vCPUs (AMD EPYC, AMD EPYC 9755, Intel Xeon 6975P-C).", "r²SCAN+rVV10 relaxation of a molecule in the DFT code, with the learned potential PET-MAD choosing the steps (4 atoms): 18 s on 8 vCPUs (AMD EPYC).", "r²SCAN+rVV10 single point of a molecule in the DFT code, with a search for lower electronic states (4 atoms): 19 s on 8 vCPUs (AMD EPYC).", "r²SCAN+rVV10 search for saddles and their ends in the DFT code, with the learned potential PET-MAD choosing the steps (100 atoms): 1,245 s on 16 vCPUs (AMD EPYC).", "rev-vdW-DF2 single point, with a search for lower electronic states, 2 runs (96 to 100 atoms): 56 to 94 s each on 16 vCPUs (AMD EPYC, AMD EPYC 9755).", "RPBE single point, with a search for lower electronic states, 2 runs (96 to 100 atoms): 45 to 97 s each on 16 vCPUs (Intel Xeon, Intel Xeon Platinum 8488C).", "HSE06-D3(BJ) single point, with a search for lower electronic states (100 atoms): 18 s on one H100.", "ωB97M-V single point, with a search for lower electronic states (100 atoms): 42 s on one H100.", "rev-vdW-DF2 single point of a molecule in the DFT code, with a search for lower electronic states (4 atoms): 10 s on 8 vCPUs (AMD EPYC).", "RPBE single point of a molecule in the DFT code, with a search for lower electronic states (4 atoms): 6 s on 8 vCPUs (AMD EPYC).", "HSE06-D3(BJ) single point of a molecule in the DFT code, with a search for lower electronic states (4 atoms): 17 s on 8 vCPUs (AMD EPYC).", "ωB97M-V single point of a molecule in the DFT code, with a search for lower electronic states (4 atoms): 43 s on 8 vCPUs (AMD EPYC).", "HSE06-D3(BJ) single point, with a search for lower electronic states (96 atoms): 21 s on one H200.", "ωB97M-V single point, with a search for lower electronic states (96 atoms): 39 s on one H200.", "rev-vdW-DF2 single points on 2 structures in the DFT code, with a search for lower electronic states (100 atoms): 123 s on 16 vCPUs (Intel Xeon).", "RPBE single points on 2 structures in the DFT code, with a search for lower electronic states (100 atoms): 68 s on 16 vCPUs (AMD EPYC).", "HSE06-D3(BJ) single points on 2 structures in the DFT code, with a search for lower electronic states (100 atoms): 30 s on one H200.", "ωB97M-V single points on 2 structures in the DFT code, with a search for lower electronic states (100 atoms): 80 s on one H200.", "r²SCAN+rVV10 force constants by finite differences in the DFT code, 3 runs (96 to 100 atoms): 501 to 1,012 s each on 16 vCPUs (AMD EPYC, Intel Xeon).", "r²SCAN+rVV10 force constants by finite differences in the DFT code (4 atoms): 56 s on 8 vCPUs (AMD EPYC)."]}